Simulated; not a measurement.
{"formula": "MgTiF6", "space_group": "R-3", "property": "effective masses", "method": {"name": "r²SCAN without spin–orbit coupling or phonons, as the bare bands' conductivity masses, averaged over each edge's carriers at 300 K", "program": "The DFT code and BoltzTraP2 26.3.1"}, "notes": ["A carrier's mass is the harmonic mean over directions.", "The distance to the next band is the least at one k-point, among the states within 0.1 eV of the edge.", "Coordinates of k are in the reciprocal axes of the conventional cell.", "The remaining notes are on the crystal's structure and ground state.", "The gap of a halide in r²SCAN is typically 25 to 35% too narrow, by our tests."], "caution": "Some of these results are doubtful; see the notes after them.", "structure": {"cell": {"a": 5.241, "c": 13.344}, "sites": [["Mg", "3a", 0, 0, 0], ["Ti", "3b", 0, 0, 0.5], ["F", "18f", 0.0101, 0.425, 0.2475]], "relaxed_in": "r²SCAN", "starting_structure": "a calculated one from the Materials Project"}, "values": {"electron_mass_mₑ": 28, "electron_masses_by_direction_mₑ": {"in the ab plane": 31, "along c": 23}, "electron_density_of_states_mass_mₑ": 48, "effective_density_of_conduction_states_at_300_K_per_cm3": 8.4e+21, "conduction_bottom_at": "zone-boundary point k = (0, 0.5, 1)", "distance_to_the_next_conduction_band_eV": 0.0, "hole_mass_mₑ": 7.2, "hole_masses_by_direction_mₑ": {"in the ab plane": 7.7, "along c": 6.2}, "hole_density_of_states_mass_mₑ": 15, "effective_density_of_valence_states_at_300_K_per_cm3": 1.4e+21, "valence_top_at": "Γ", "distance_to_the_next_valence_band_eV": 0.0}, "ground_state": {"method": "r²SCAN", "program": "dft", "energy_above_hull_meV_per_atom": 0, "magnetic_order": "none"}, "notes_on_the_results": {"notes": ["The conduction band comes within 0.02 eV of its bottom at Γ too.", "Two bands meet at the valence top."], "on_the_method": {"known_error": "We have no test on bands as narrow as its electrons' and holes', whose masses depend strongly on the functional, and whose real carriers often hop as small polarons."}}, "run_times": {"this_property": ["r²SCAN single point with band energies, 2 runs (8 atoms, 98 k-points): 5 s (bands at 14 k-points) and 14 s (bands at 90 k-points) on 4 vCPUs (AMD EPYC).", "r²SCAN single point with band energies, 3 runs (8 atoms, 98 k-points): from 7 s (bands at 299 k-points) to 7 s (bands at 320 k-points) on 16 vCPUs (AMD EPYC), summing to 21 s.", "BoltzTraP2, band interpolation and Boltzmann transport (8 atoms, 9 bands, 371 irreducible k-points): 12 s on 4 vCPUs (Intel Xeon).", "Together these used 7.7 vCPU-minutes."]}}